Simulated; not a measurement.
{"formula": "PbMoO4", "space_group": "I4_1/a", "property": "the gap and the moments in a hybrid functional", "method": {"name": "a hybrid functional, starting from the crystal as relaxed in r²SCAN", "program": "dft", "settings": {"hybrid": "r2SCANh"}, "run_in": "r²SCANh", "as_run": ["The DFT code calculated the crystal as relaxed in r²SCAN, with no atom moved, in r²SCANh, which has 10% exact exchange at every range, with the rest of exchange and correlation from r²SCAN."], "in_general": "Bands and any moments are made self-consistent in the hybrid from the ground state's magnetic order, with atoms held and without spin–orbit coupling. The less a crystal screens, the more exact exchange it needs. In our tests against 125 nonmagnetic solids' measured gaps, HSE06 was mostly nearer where PBE0 gave under 5 eV, which averaged 0.5 too wide. PBE0 was nearer above. Beyond 6.5 eV both fell short. The DFT code gives the levels and the moments, and our own scripts find the band edges among them.", "caveats": ["Spin–orbit coupling, which is left out, may narrow this gap. In our tests on 186 insulators with lead, pooled over methods from PBE and r²SCAN to hybrids and G₀W₀, it took 0.3 eV off the gap in the median, and up to 1.4."]}, "notes": ["The DFT code calculated the crystal as relaxed in r²SCAN, with no atom moved, in r²SCANh, which has 10% exact exchange at every range, with the rest of exchange and correlation from r²SCAN."], "structure": {"origin_choice": 2, "cell": {"a": 5.455, "c": 12.067}, "sites": [["Pb", "4a", 0, 0.25, 0.125], ["Mo", "4b", 0, 0.25, 0.625], ["O", "16f", 0.1385, 0.0165, 0.7063]], "relaxed_in": "r²SCAN", "starting_structure": "a measured one from the Crystallography Open Database"}, "values": {"band_gap_by_r²SCANh_in_eV": 3.66}, "notes_on_the_results": {"notes": ["Band gap (r²SCANh): 3.66 eV, indirect, from a point near k = (0.34, 0.4, 0) to a point near k = (0.47, 0.03, 0.08). The least direct gap is 3.80 eV, at a point near k = (0.47, 0.01, 0). Spin–orbit coupling, which is left out, may narrow this gap. In our tests on 186 insulators with lead, pooled over methods from PBE and r²SCAN to hybrids and G₀W₀, it took 0.3 eV off the gap in the median, and up to 1.4. r²SCAN's own gap is 2.99 eV, and its least direct gap is 3.13 eV. Here k is in the reciprocal axes of the conventional cell."]}, "run_times": {"this_calculation": ["r²SCANh single point with band energies (12 atoms, 75 k-points, bands at 6 k-points): 65 s on 16 vCPUs (AMD EPYC)."]}}